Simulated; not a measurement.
{"material": "an amorphous solid of 6.2% H, 49.5% N, 44.3% Si by atoms, at 2.8 g/cm³", "nominal_atomic_percent": {"H": 6.2, "N": 49.5, "Si": 44.3}, "how_its_cells_were_made": "Learned potentials (NEPs) cooled 6 melts of about 106 atoms (starting temperature 4000 K) at 8.8 to 140 K/ps, at the stated density. Of several coolings of each, the amorphous one of lowest energy was annealed by the learned potential PET-MAD. The amorphous ones were 1 from NEP89 and 5 from the NEP fitted to PBEsol. VASP, in r²SCAN+rVV10 without spin, then relaxed each glass's atoms at 0 K. Springs hindered gas molecules from forming while it was hot. The density is an input. So fast a quench leaves far more dangling bonds than a real film has, and the composition may really crystallise or unmix.", "cell": "Number 6 of 6. One cell's values scatter about the glass's.", "atoms_in_the_cell": {"H": 6, "N": 52, "Si": 47}, "structure": {"method": "A learned potential's quench, last relaxed in r²SCAN+rVV10 by our DFT code.", "cubic_cell_side_angstrom": 10.681, "positions_angstrom": {"H": [[6.44, 6.96, 8.78], [7.9, 3.21, 0.04], [4.11, 3.38, 7.63], [7.61, 5.15, 9.89], [3.53, 6.21, 7.82], [3.45, 4.83, 8.94]], "N": [[1.13, 0.3, 9.42], [6.93, 4.85, 1.78], [9.73, 9.56, 8.3], [9.3, 1.25, 4.55], [3.32, 0.92, 7.63], [9.5, 8.18, 3.23], [5.33, 6.87, 5.63], [6.71, 8.22, 2.06], [3.06, 6.97, 10.43], [0.63, 5.52, 10.01], [1.5, 2.91, 8.86], [10.3, 8.78, 5.73], [9.72, 5.58, 2.19], [2.53, 7.63, 5.87], [0.47, 6.22, 4.6], [5.75, 1.62, 6.56], [2.34, 1.65, 1.82], [10.61, 0.0, 1.04], [5.2, 9.6, 6.67], [8.96, 3.42, 3.02], [0.53, 8.28, 10.25], [3.56, 2.56, 5.17], [0.88, 6.73, 7.47], [3.15, 5.3, 4.73], [3.01, 8.76, 8.32], [1.58, 9.12, 3.82], [10.23, 1.59, 7.33], [2.59, 4.2, 0.52], [1.32, 7.15, 1.96], [6.6, 8.91, 4.32], [7.44, 5.36, 6.99], [9.95, 4.35, 7.83], [5.65, 2.21, 1.14], [2.63, 9.55, 0.92], [9.11, 6.91, 8.82], [1.11, 3.42, 5.84], [4.95, 10.54, 2.23], [7.62, 8.11, 6.78], [8.05, 2.89, 6.13], [7.99, 0.03, 6.62], [3.97, 7.96, 3.29], [1.31, 4.01, 3.08], [0.15, 3.04, 0.84], [8.9, 1.04, 9.81], [7.64, 6.16, 4.1], [5.18, 4.99, 0.18], [8.62, 9.02, 0.14], [6.71, 1.85, 3.79], [7.95, 0.72, 1.93], [5.79, 4.13, 5.08], [4.19, 3.82, 2.7], [3.74, 1.15, 10.28]], "Si": [[3.62, 5.28, 10.31], [6.22, 1.08, 2.31], [1.91, 1.84, 5.08], [0.46, 3.12, 7.41], [7.64, 6.8, 7.9], [6.54, 2.59, 5.35], [5.83, 9.77, 9.79], [3.65, 8.58, 9.92], [4.2, 3.96, 4.42], [3.46, 9.92, 7.01], [2.46, 1.36, 9.07], [2.64, 3.42, 2.05], [8.94, 1.43, 6.18], [6.58, 5.63, 5.44], [6.76, 5.75, 0.28], [1.46, 4.75, 4.68], [6.33, 0.12, 7.24], [0.57, 1.51, 1.65], [0.17, 1.0, 3.87], [7.76, 2.39, 9.49], [7.08, 8.21, 0.39], [2.54, 10.3, 4.94], [8.21, 5.0, 2.89], [1.33, 6.89, 0.21], [0.75, 7.4, 5.85], [1.14, 3.86, 10.31], [8.9, 0.03, 0.62], [7.75, 7.86, 3.45], [5.49, 3.91, 1.53], [2.42, 8.38, 2.53], [10.59, 6.8, 2.99], [10.48, 5.86, 8.5], [2.55, 7.26, 7.55], [4.15, 2.18, 6.78], [3.5, 0.47, 1.25], [8.26, 3.9, 7.51], [9.63, 8.4, 9.55], [10.18, 0.51, 8.7], [5.43, 8.94, 2.98], [10.55, 9.38, 4.07], [8.96, 9.24, 6.8], [8.37, 1.83, 3.27], [6.13, 8.41, 5.89], [10.42, 3.97, 2.27], [1.06, 9.84, 0.06], [5.54, 1.41, 10.24], [3.74, 6.93, 4.84]]}}, "density": {"method": "It's an input.", "g_per_cm3": 2.8}, "pressure": {"method": "The static pressure at that density, in r²SCAN+rVV10 by our DFT code.", "known_error": "It was within 1.5 GPa of VASP's in 19 films. It depends on the quench, and isn't a prediction of a deposited film's stress.", "gpa": -5.7}, "thermal_conductivity": {"method": "Calculated by the harmonic theory of Allen and Feldman, in r²SCAN+rVV10 without spin, by our plane-wave PAW DFT code. That relaxed the cell's atoms again at its volume, to 0.003 eV/Å, and found its force constants by perturbation theory, at 500 eV and the k-point (¼, ¼, ¼). They were interpolated to 4×4×4 wavevectors, with the long-ranged forces of the Born charges. A mode's diffusivity sums its couplings to the others by the heat flux, and we gave that sum's delta function a Gaussian's standard deviation of 1.7 meV, which is four spacings of the lower half of the modes. The modes have Bose–Einstein statistics, and the structure is frozen at every temperature. Anharmonicity, the long free paths of sound waves, any electrons' heat and a film's interfaces are left out.", "known_error": "It failed its check, and can read far too low. For 17 films of silicon nitride, silicon and carbon at room temperature, it gave a median 0.7 of the measured value, and 0.4 to 1.0 for eight in ten. It told them apart no better than one constant does. Hydrogenated silicon came out at a third of the measured value, and a bulk diamond-like carbon at under a tenth. Three carbon films read 0.8 to 1.5 at room temperature, and 0.4 to 0.9 at 100 K.", "cautions": ["Some of these results are doubtful; see the notes after them."], "at_300_k_w_per_m_k": 1.33, "along_x_y_and_z_at_300_k_w_per_m_k": [1.43, 1.43, 1.13], "by_temperature_w_per_m_k": {"100 K": 0.5, "150 K": 0.807, "200 K": 1.04, "250 K": 1.21, "300 K": 1.33, "400 K": 1.49, "500 K": 1.59, "600 K": 1.65}, "notes_on_the_results": {"cautions": ["In this cell, halving or doubling the Gaussian changes the value at 100 K by 21%."]}}, "dielectric_response": {"method": "Perturbation theory in r²SCAN+rVV10 by our DFT code, on a shifted 2×2×2 mesh, with the ions' part from the harmonic modes at Γ. One soft mode can dominate that part in a cell.", "known_error": "These weren't checked against measurements, and defect levels in a quenched cell's gap can inflate them. In 16 cells the electronic constant was a median 7% above that of a method in VASP, and the static one 11%.", "electronic_dielectric_constant": 5.05, "static_dielectric_constant": 9.35, "mean_born_charges_e": {"H": -0.51, "N": -2.62, "Si": 2.97}}, "run_times": ["r²SCAN+rVV10 relaxation, perturbation theory with a field and Allen–Feldman sums in our DFT code (105 atoms): 750 s on 16 vCPUs (AMD EPYC)."]}